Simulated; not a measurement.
{"formula": "Cr4SnSe8", "space_group": "R-3m", "property": "orbital make-up of the electronic states", "method": {"name": "r²SCAN, with Löwdin's projections of the states", "program": "our DFT code", "known_error": "In our tests on 61 crystals, our DFT code and VASP agreed within 0.05 eV on a centre and 1 point on a share nine times in ten, but another choice of orbitals often changes a share by 10 to 60% of itself, and typically moves a centre by 0.1 eV, or by 0.3 for an early metal's d and 0.7 for a metal's p."}, "notes": ["Our DFT code projects the states on free atoms' orbitals, made orthogonal by Löwdin's method, and our own script averages over energy, so counts and shares are approximate.", "A shell's centre is the mean energy of the middle 80% of its filled states, over all its element's atoms, and its marks are the means around their 10% and 90% points. Its count includes its share of the bonds, so a formally empty shell has one too.", "Energies are from the Fermi level, and states are counted down to −17 eV. A shell may have gaps between its marks, so its centre is a mean and needn't be a level. Weight in a distant band can pull a mark far out, and the centre too.", "Densities of states are of both spins, and are converged to about 5%, except beside narrow peaks and in dips. Those at the Fermi level are averaged over about 0.1 eV, so beside a steep edge they take in its tail.", "The rest of the states lies in shells that aren't named, such as most elements' outer s, or in no orbital, as between the atoms. Most metals' empty p shells aren't projected on, so their neighbours' counts and shares take in part of that weight.", "These states are calculated without spin–orbit coupling, which would split Se 4p and Sn 5p.", "The remaining notes are on the crystal's structure and ground state.", "Without a U, r²SCAN can turn an insulating sulfide or selenide with moments into a metal, as r²SCAN did GaV₄S₈ in our tests, though most such metals had no gap in HSE06 either.", "r²SCAN can give a metal moments that are too large, or that the real one lacks, and can choose the wrong order."], "caution": "The crystal's structure or ground state is in some doubt; see the notes after the results.", "values": {"filled_shells": {"Cr 3d": {"electrons_per_atom": 4.8, "centre_eV": -2.08, "lower_mark_eV": -4.7, "upper_mark_eV": -0.8}, "Sn 5s": {"electrons_per_atom": 1.6, "centre_eV": -6.58, "lower_mark_eV": -11.2, "upper_mark_eV": -1.4}, "Sn 5p": {"electrons_per_atom": 1.7, "centre_eV": null, "lower_mark_eV": null, "upper_mark_eV": -2.2}, "Se 4p": {"electrons_per_atom": 4.5, "centre_eV": -2.76, "lower_mark_eV": -4.9, "upper_mark_eV": -0.8}}, "states_at_the_fermi_level_per_eV_per_atom": 0.37, "mean_states_per_eV_per_atom_in_ranges_from_the_fermi_level": {"−1.5 to 0 eV": 0.79, "−0.3 to 0 eV": 0.52, "0 to 0.3 eV": 0.45, "0 to 1.5 eV": 0.2}, "shares_at_the_fermi_level_percent": {"Se 4p": 69, "Cr 3d": 22, "Sn 5s": 4, "Sn 5p": 1, "the rest": 4}, "states_at_the_fermi_level_per_eV_per_atom_of_its_element": {"Cr 3d": 0.27, "Sn 5s": 0.18, "Sn 5p": 0.041, "Se 4p": 0.42}}, "structure": {"cell": {"a": 7.252, "c": 19.818}, "sites": [["Cr", "3a", 0, 0, 0], ["Cr", "9e", 0.5, 0, 0], ["Sn", "3b", 0, 0, 0.5], ["Se", "6c", 0, 0, 0.2606], ["Se", "18h", 0.166, 0.834, 0.5949]], "relaxed_in": "r²SCAN", "starting_structure": "a calculated one from the Alexandria database"}, "ground_state": {"method": "r²SCAN", "program": "our DFT code", "energy_above_hull_meV_per_atom": 63, "magnetic_order": "antiferromagnetic", "kind_of_order_is_decided_in_this_method": false}, "notes_on_the_results": {"notes": ["Part of Sn 5p lies far down, among the s bands, which pull its lower mark down to −13.3 eV, and can pull its centre too, which comes out at −5.82 eV, so neither is given as a value.", "Within 1.5 eV of the Fermi level the density of states, per eV and atom and averaged over about 0.1 eV, is highest (1.35) at −1.35 eV. Unaveraged, it is under 0.002, as in a gap or a very light band, from about +0.67 to +1.07 eV.", "The remaining notes are on the crystal's structure and ground state.", "The magnetic order is undecided, since the lowest states are too close to rank with confidence."]}, "run_times": {"this_property": ["Our DFT code, r²SCAN single point with density of states (26 atoms, 6×6×6 k-mesh, 11×11×11 k-mesh for the density of states, spin-polarised): 3.4 min on 16 vCPUs (AMD EPYC)."]}}